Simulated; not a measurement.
{"formula": "RbHg2F8", "space_group": "P-1", "property": "electric field gradients and quadrupole couplings", "method": {"name": "r²SCAN", "program": "dft", "known_error": "These runs use the DFT code's usual PAW data, as the ground state did."}, "notes": ["The gradients are for atoms at rest. Vzz is the tensor's principal value of largest size. A coupling is the size of eQVzz/h, for the isotope's tabulated quadrupole moment Q (Stone, IAEA, INDC(NDS)-0833, 2021). A site's number counts its element's sites in the structure's order.", "Spin–orbit coupling is left out, which can move the gradients at and beside Hg. In our tests it moved some heavy elements' by next to nothing, and Bi's in Bi₂Se₃ by over half.", "We haven't compared a gradient at Hg with measurement, so the known error doesn't cover it.", "The gradients are those of the magnetic state, whose order, uneven filling of the orbitals or slight distortion can give a site a gradient or an asymmetry that the structure's symmetry forbids. Where it makes a site's atoms differ, the largest is given. An NQR line leaves out the hyperfine field of that order, which would split it.", "The remaining notes are on the crystal's structure and ground state.", "Without a U, r²SCAN can turn an insulating oxide or halide with moments into a metal.", "r²SCAN can give a metal moments that are too large, or that the real one lacks, and can choose the wrong order."], "caution": "Some of these results are doubtful; see the notes after them.", "structure": {"cell": {"a": 4.486, "b": 6.557, "c": 6.754, "alpha": 61.72, "beta": 86.75, "gamma": 85.52}, "sites": [["Rb", "1a", 0, 0, 0], ["Hg", "2i", 0.425, 0.3363, 0.3121], ["F", "2i", 0.0647, 0.2694, 0.508], ["F", "2i", 0.2215, 0.5997, 0.8959], ["F", "2i", 0.4028, 0.0417, 0.2959], ["F", "2i", 0.4435, 0.6528, 0.2804]], "relaxed_in": "r²SCAN", "starting_structure": "a guess, made by putting other elements into another crystal's structure, and relaxing or resizing it with learned potentials"}, "values": {"sites": {"Rb": {"Vzz_1e21_V_per_m2": -4.92, "asymmetry": 0.42, "isotope": "87Rb", "quadrupole_coupling_size_MHz": 15.9, "highest_NQR_line_MHz": 8.17}, "Hg": {"Vzz_1e21_V_per_m2": 14.7, "asymmetry": 0.17, "Vzz_axis": "at 83° to its shortest bond (to F)", "isotope": "201Hg", "quadrupole_coupling_size_MHz": 138, "highest_NQR_line_MHz": 69.4}, "F1": {"Vzz_1e21_V_per_m2": 27.1, "asymmetry": 0.06}, "F2": {"Vzz_1e21_V_per_m2": 22.9, "asymmetry": 0.09}, "F3": {"Vzz_1e21_V_per_m2": 23.7, "asymmetry": 0.11}, "F4": {"Vzz_1e21_V_per_m2": 24.9, "asymmetry": 0.05}}}, "ground_state": {"method": "r²SCAN", "program": "dft", "energy_above_hull_meV_per_atom": 0, "magnetic_order": "antiferromagnetic", "kind_of_order_is_decided_in_this_method": false}, "notes_on_the_results": {"notes": ["At Rb, F1, F2, F3 and F4, a coarser mesh of k-points may change the gradient by up to a quarter, or by 0.04 × 10²¹ V/m² where it is small.", "The remaining notes are on the crystal's structure and ground state.", "The crystal's relaxation began in space group P1 with 11 atoms in the primitive cell, and ended within 0.03 Å of the higher symmetry of space group P-1.", "Learned potentials relaxed some other structures of this formula and put them higher, and DFT didn't calculate them, so one may still be lower.", "The magnetic order is undecided, since the lowest states are too close to rank with confidence.", "The ground state's Fermi level lies about 0.3 eV above a gap of about 1.2 eV, with 2 electrons between them for every 22 atoms."]}, "run_times": {"this_property": ["r²SCAN single point with electric field gradients (22 atoms, 560 k-points, spin-polarised): 65 s on 16 vCPUs (Intel Xeon).", "r²SCAN single point with electric field gradients on a coarser k-mesh as a check (22 atoms, 270 k-points, spin-polarised): 37 s on 16 vCPUs (Intel Xeon).", "Together these used 27 vCPU-minutes."]}}